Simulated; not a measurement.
{"formula": "LaRh2Al3", "space_group": "Cmcm", "property": "Bader charges", "method": {"name": "r²SCAN, with Bader's analysis of the density", "program": "our DFT code", "known_error": "In our tests on over 100 crystals, our DFT code's and VASP's mean charges of an element differed by 0.01 e in the median, and by about 0.3 e at most, in perchlorates, where our DFT code's match a calculation with all the electrons."}, "notes": ["Sites are numbered by element in the order of the structure's list, and are given only where an element's atoms differ by 0.05 e or more.", "A Bader charge is not an oxidation state: in a salt it's usually smaller, and in an alloy it also counts how the atoms share the space.", "Our own script averages the atoms' charges, and gives any maximum of the density on a bond between two like atoms of a non-metal or metalloid to those atoms.", "Electrons between the atoms, as in an electride, count as an atom's unless the density has a maximum there."], "structure": {"cell": {"a": 10.12, "b": 7.82, "c": 5.587}, "sites": [["La", "4c", 0, 0.1503, 0.25], ["Rh", "8e", 0.2977, 0, 0], ["Al", "4c", 0, 0.5559, 0.25], ["Al", "8g", 0.1926, 0.7791, 0.25]], "relaxed_in": "r²SCAN", "starting_structure": "a calculated one from the Alexandria database"}, "values": {"mean_charges_e": {"La": 1.41, "Rh": -2.75, "Al": 1.36}, "charges_of_unlike_sites_e": {"Al1": 1.5, "Al2": 1.3}, "mean_basin_volumes_Å3": {"La": 23.4, "Rh": 28.2, "Al": 10.3}}, "ground_state": {"method": "r²SCAN", "program": "our DFT code", "energy_above_hull_meV_per_atom": 28, "magnetic_order": "none"}, "run_times": {"this_property": ["Our DFT code, r²SCAN single point with Bader charges (12 atoms, 420 k-points): 23 s on 16 vCPUs (AMD EPYC)."]}}